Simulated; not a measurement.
{"formula": "NaFe(SO4)F", "space_group": "C2/c", "property": "magnetic ground state among collinear orders", "method": {"name": "r²SCAN+U (U = 2.5 eV on Fe)", "program": "dft", "known_error": "On oxides and halides with a U in our tests, it told rightly whether a magnet has a net moment or is an antiferromagnet in 158 of 184, missed measured ordered moments by 0.3 μB on average, and gave an order to 10 of 11 that really have none."}, "notes": ["The moments are spins alone, and a site's is that within a sphere whose radius is about 0.4 of its atom's shortest bond.", "In our tests on oxides, the gap in r²SCAN with a U missed measured ones by 0.5 eV on average, and was about as often too wide as too narrow."], "caution": "Some of these results are doubtful; see the notes after them.", "structure": {"cell": {"a": 6.647, "b": 8.715, "c": 7.199, "beta": 113.37}, "sites": [["Na", "4e", 0, 0.3388, 0.25], ["Fe", "4a", 0, 0, 0], ["S", "4e", 0, 0.6814, 0.25], ["O", "8f", 0.1108, 0.2209, 0.6497], ["O", "8f", 0.1615, 0.4191, 0.9032], ["F", "4e", 0, 0.0881, 0.25]], "relaxed_in": "r²SCAN+U (U = 2.5 eV on Fe)", "starting_structure": "a calculated one from the Materials Project"}, "values": {"magnetic_order": "antiferromagnetic", "kind_of_order_is_decided_in_this_method": true, "net_moment_μB_per_formula_unit": 0.0, "site_moments_μB": {"Fe": [3.4, -3.4]}, "list_of_orders": [{"order": "the ground state's order (spins opposed in all of the Fe–Fe pairs at 3.60 Å and all at 5.48 Å)", "energy_meV_per_magnetic_atom": -17.8}, {"order": "spins opposed in all of the Fe–Fe pairs at 3.60 Å and half at 5.48 Å", "energy_meV_per_magnetic_atom": -17.5}, {"order": "spins opposed in all of the Fe–Fe pairs at 3.60 Å and none at 5.48 Å", "energy_meV_per_magnetic_atom": -17.2}, {"order": "spins opposed in half of the Fe–Fe pairs at 3.60 Å and all at 5.48 Å", "energy_meV_per_magnetic_atom": -9.5}, {"order": "parallel spins", "energy_meV_per_magnetic_atom": 0}]}, "ground_state": {"method": "r²SCAN+U", "program": "dft", "energy_above_hull_meV_per_atom": 0}, "notes_on_the_results": {"notes": ["By their coarse meshes of k-points, the list's energies can be several meV off.", "Spins are opposed in all of the Fe–Fe pairs at 3.60 Å. The spins form alternating (1 0 −1) layers, 2.9 Å apart.", "This is the lowest state found from nine collinear starts. The list's distances and energies, per Fe, are from rougher runs with fewer k-points, on the structure relaxed from parallel spins. With the full k-points, and relaxed only where that promised a gain, this state lies 17.8 meV per Fe below parallel spins. The list leaves out further states, from −8.7 up.", "The electrons with a U may settle in several states, and this is the lowest that a search found in this cell."]}}